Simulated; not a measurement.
{"formula": "BaPbCr2O8", "space_group": "C2/m", "property": "band gap", "method": {"name": "HSE06, without phonons or spin–orbit coupling, but for the values that name the coupling", "program": "dft", "known_error": "We have no test on chromates, and in our tests on 35 oxides of other early transition metals with wide gaps, HSE06 lay 1.0 eV above the measured edge of absorption on average."}, "notes": ["The chromate ion also absorbs light below this gap, by an excitation within the ion, so the gap is no edge of absorption.", "HSE06's band edges were sought on its k-mesh, at points where the ground state's bands lie at or near their edges, and where its own levels pointed to a narrower gap. So a place that symmetry doesn't fix is usually taken from those bands, and is only rough.", "The change that spin–orbit coupling makes to the gap is from HSE06 made self-consistent with it.", "Coordinates of k are in the reciprocal axes of the conventional cell."], "values": {"band_gap_eV": 3.35, "gap_type": "indirect", "valence_top_at": "Γ", "conduction_bottom_at": "zone-boundary point k = (1, 0, 0)", "least_direct_gap_eV": 3.54, "least_direct_gap_at": "near k = (0.67, 0, −0.25)", "band_gap_with_spin_orbit_eV": 3.26, "least_direct_gap_with_spin_orbit_eV": 3.44}, "structure": {"cell": {"a": 8.471, "b": 5.712, "c": 8.536, "beta": 92.68}, "sites": [["Ba", "2a", 0, 0, 0], ["Pb", "2c", 0, 0, 0.5], ["Cr", "4i", 0.4022, 0, 0.7405], ["O", "4i", 0.2863, 0, 0.5832], ["O", "4i", 0.3089, 0, 0.904], ["O", "8j", 0.0128, 0.2617, 0.7375]], "relaxed_in": "r²SCAN", "starting_structure": "a calculated one from the Open Quantum Materials Database"}, "ground_state": {"method": "r²SCAN", "program": "dft", "energy_above_hull_meV_per_atom": 55, "band_gap_eV": 2.44, "band_gap_with_spin_orbit_eV": 2.37, "magnetic_order": "none"}, "run_times": {"this_property": ["HSE06 single point with band energies, 2 runs (12 atoms): 14 s (18 k-points, bands at 3 k-points) and 29 s (48 k-points, bands at 5 k-points) on 16 vCPUs (Intel Xeon).", "HSE06+SOC single point with band energies (12 atoms, 18 k-points, bands at 3 k-points): 78 s on 16 vCPUs (Intel Xeon).", "Together these used 32 vCPU-minutes."]}}